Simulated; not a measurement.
{"formula": "Nb3Au", "space_group": "Cmmm", "property": "electric field gradients and quadrupole couplings", "method": {"name": "r²SCAN", "program": "dft", "known_error": "These runs use's own PAW data, which differ from the ground state's."}, "notes": ["The gradients are for atoms at rest. Vzz is the tensor's principal value of largest size. A coupling is the size of eQVzz/h, for the isotope's tabulated quadrupole moment Q (Stone, IAEA, INDC(NDS)-0833, 2021). A site's number counts its element's sites in the structure's order.", "Spin–orbit coupling is left out, which can move the gradients at and beside Au. In our tests it moved some heavy elements' by next to nothing, and Bi's in Bi₂Se₃ by over half."], "caution": "Some of these results are doubtful; see the notes after them.", "values": {"sites": {"Nb1": {"Vzz_1e21_V_per_m2": -2.44, "asymmetry": 0.2, "isotope": "93Nb", "quadrupole_coupling_size_MHz": 18.9, "highest_NQR_line_MHz": 3.13}, "Nb2": {"Vzz_1e21_V_per_m2": 4.57, "asymmetry": 0.32, "isotope": "93Nb", "quadrupole_coupling_size_MHz": 35.3, "highest_NQR_line_MHz": 5.84}, "Au": {"Vzz_1e21_V_per_m2": -16.6, "asymmetry": 0.74, "Vzz_axis": "along c", "isotope": "197Au", "quadrupole_coupling_size_MHz": 219, "highest_NQR_line_MHz": 119}}}, "structure": {"cell": {"a": 3.468, "b": 4.384, "c": 9.318}, "sites": [["Nb", "2a", 0, 0, 0], ["Nb", "4l", 0, 0.5, 0.2518], ["Au", "2d", 0, 0, 0.5]], "relaxed_in": "r²SCAN", "starting_structure": "a calculated one from the Alexandria database"}, "ground_state": {"method": "r²SCAN", "program": "dft", "energy_above_hull_meV_per_atom": 26, "magnetic_order": "none"}, "notes_on_the_results": {"notes": ["By Löwdin's projections in the DFT code, Au's d orbitals hold 9.58 electrons, and dxy + dx²−y² − (dxz + dyz)/2 − dz² is +0.04, with z along the axis of Vzz. These counts move charge from anions to cations, so they compare only between sites with like neighbours, and to about 0.03 electron. A positive imbalance makes Vzz more positive, but uneven p orbitals, which aren't counted, often outweigh it.", "The gradient at Au is less sure than the known error says. Those of linear gold(I) were 11 to 38% too small, and those of square-planar gold(III) up to 1.9 mm/s off, most of all where the measured one is near zero.", "At Nb1 and Nb2, a coarser mesh of k-points may change the gradient by up to a quarter, or by 0.04 × 10²¹ V/m² where it is small.", "The remaining notes are on the crystal's structure and ground state.", "Another structure of this formula, a measured one (COD 1510254) in space group Pm-3n, lies 20 meV per atom below the crystal."]}, "run_times": {"this_property": ["r²SCAN single point with electric field gradients (4 atoms, 13,872 k-points): 3.1 min on 4 vCPUs (Intel Xeon).", "r²SCAN single point with electric field gradients on a coarser k-mesh as a check (4 atoms, 5,760 k-points): 1.8 min on 4 vCPUs (Intel Xeon).", "r²SCAN single point (4 atoms, 2,888 k-points): 40 s on 4 vCPUs (Intel Xeon).", "Together these used 22 vCPU-minutes."]}}